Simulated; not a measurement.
{"formula": "KNaNb2O6", "space_group": "Pm", "property": "effective masses", "method": {"name": "r²SCAN without spin–orbit coupling or phonons, as the bare bands' conductivity masses, averaged over each edge's carriers at 300 K", "program": "The DFT code and BoltzTraP2 26.3.1", "known_error": "In our tests against HSE06 with spin–orbit coupling, r²SCAN's mean masses were 8% off for the electrons of 12 semiconductors and 13% off for the holes of nine, which were mostly too light."}, "notes": ["A carrier's mass is the harmonic mean over directions.", "The distance to the next band is the least at one k-point, among the states within 0.1 eV of the edge.", "Coordinates of k are in the reciprocal axes of the conventional cell.", "The remaining notes are on the crystal's structure and ground state.", "The gap in r²SCAN is typically 20 to 30% too narrow, by our tests."], "values": {"electron_mass_mₑ": 0.57, "electron_masses_by_direction_mₑ": {"along b": 0.38, "at 3° from c": 0.44, "at 3° from the normal to the bc plane": 3.0}, "electron_density_of_states_mass_mₑ": 0.73, "effective_density_of_conduction_states_at_300_K_per_cm3": 1.6e+19, "conduction_bottom_at": "Γ", "distance_to_the_next_conduction_band_eV": 0.44, "hole_mass_mₑ": 1.7, "hole_masses_by_direction_mₑ": {"along c": 1.2, "along b": 1.2, "along a": 32}, "hole_density_of_states_mass_mₑ": 3.9, "effective_density_of_valence_states_at_300_K_per_cm3": 2e+20, "valence_top_at": "zone-boundary point k = (0.5, 0.5, 0)", "distance_to_the_next_valence_band_eV": 0.02}, "structure": {"cell": {"a": 4.053, "b": 3.94, "c": 7.973, "beta": 90.42}, "sites": [["K", "1a", 0, 0, 0], ["Na", "1a", 0.0538, 0, 0.492], ["Nb", "1b", 0.5148, 0.5, 0.7421], ["Nb", "1b", 0.5183, 0.5, 0.248], ["O", "1a", 0.4718, 0, 0.2652], ["O", "1a", 0.4679, 0, 0.7565], ["O", "1b", 0.4635, 0.5, 0.5073], ["O", "1b", 0.481, 0.5, 0.0099], ["O", "1b", 0.9719, 0.5, 0.751], ["O", "1b", 0.9753, 0.5, 0.2636]], "relaxed_in": "r²SCAN", "starting_structure": "a calculated one from the Materials Project"}, "ground_state": {"method": "r²SCAN", "program": "dft", "energy_above_hull_meV_per_atom": 12, "magnetic_order": "none"}, "run_times": {"this_property": ["r²SCAN single point with band energies (10 atoms, 64 k-points, bands at 125 k-points): 56 s on 4 vCPUs (Intel Xeon).", "r²SCAN single point with band energies, 4 runs (10 atoms, 64 k-points): from 6 s to 23 s (both of those: bands at 320 k-points) on 16 vCPUs, summing to 55 s.", "BoltzTraP2, band interpolation and Boltzmann transport (10 atoms, 5 bands, 632 irreducible k-points): 11 s on 4 vCPUs (AMD EPYC).", "Together these used 19 vCPU-minutes."]}}